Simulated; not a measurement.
{"formula": "Cu2SiS3", "space_group": "Cmc2_1", "property": "point defect", "of": {"defect": "S vacancy", "site": ["S", "8b", 0.1616, 0.177, 0.375]}, "method": {"name": "HSE06 supercell at one k-point, with the atoms relaxed from where r²SCAN left them after a search in PBEsol, and corrected for its size, with r²SCAN's changes of energy in a larger supercell of 144 atoms", "program": "VASP 6.6.1, with our DFT code for the band gap and the permittivities, and pydefect 0.10.1 for the correction", "known_error": "Seven anion vacancies' levels were 0.5 eV from measured ones on average; those tests had no larger supercell and no relaxation in the hybrid."}, "notes": ["A charge more negative than −2 would be unusual for this defect, and isn't counted.", "Only the nearest neighbours are listed, so longer bonds may be left out. An element's sites are numbered in the order in which the structure lists them.", "The remaining notes are on the crystal's structure and ground state.", "r²SCAN puts Cu's and Ag's filled d levels too high, so such a compound's gap is typically 0.6 to 1.1 eV too narrow, and can close."], "caution": "Some of these results are doubtful; see the notes after them.", "structure": {"cell": {"a": 10.912, "b": 6.351, "c": 6.043}, "sites": [["Cu", "8b", 0.1614, 0.1638, 0], ["Si", "4a", 0, 0.3309, 0.471], ["S", "4a", 0, 0.3448, 0.8429], ["S", "8b", 0.1616, 0.177, 0.375]], "relaxed_in": "r²SCAN", "starting_structure": "a calculated one from the Materials Project"}, "values": {"host_band_gap_eV": 2.46, "stable_charges": [0, -2], "further_charges_may_be_stable": true, "transition_levels": [{"charges": "0/-2", "above_valence_band_eV": 1.77, "below_conduction_band_eV": 0.69}]}, "ground_state": {"method": "r²SCAN", "program": "our DFT code", "energy_above_hull_meV_per_atom": 8, "magnetic_order": "none"}, "notes_on_the_results": {"notes": ["Charges from +2 to −4 were calculated, in a supercell of 72 atoms whose images lie 10.9 Å apart. There, at one mean-value k-point, away from Γ, VASP relaxed 32 defect structures with PBEsol, and then, with r²SCAN, the best at each charge that the defect held. A relaxation stops, often at its first step in the second functional, once it is predicted to gain under 4 meV more in the first or 8 meV in the second, and that gain is counted. One that runs out of steps may have up to 50 meV left. The size correction (after Kumagai and Oba) uses a static permittivity of 9.0 to 10.6 by axis. Each of two sites of S had its own search through the charges. The numbers here are for the site S2, on which the defect costs least in r²SCAN, to within 0.1 eV, in mid-gap.", "VASP then relaxed the perfect cell and five of the defect's structures in HSE06, on the same lattice. The perfect cell's atoms moved by up to 0.03 Å, which gained 0.14 eV, and the defect's structures were given the same moves beforehand. The valence-band top is the perfect cell's highest level, moved by r²SCAN's step from its k-point to the true top. The gap of 2.46 eV is HSE06's by our DFT code on r²SCAN's structure, plus the 0.07 eV by which relaxing widened it at the cell's k-point.", "With r²SCAN, VASP also relaxed the states that are stable or nearly so in a larger supercell, of 144 atoms whose images lie 14.0 Å apart, and corrected them likewise. That changed their energies by +0.10 eV at 0, +0.03 eV at −1, −0.15 eV at −2, +0.31 eV at −3 and +0.35 eV at −4. HSE06 wasn't run in that cell, and its energies at those charges are given the same changes. A still larger cell might move a level by up to as much again, either way.", "As the Fermi level rises through the gap, the defect's charge seems to go from 0 to −2, then −4. (0/−2) lies 1.77 eV above the valence-band top and 0.69 eV below the conduction-band bottom. It takes more than one electron at once, but there the charge −1 lies 0.02 eV higher, so near that a negative U isn't shown. (−2/−4) isn't settled, and came out 2.44 eV above the valence-band top and 0.02 eV below the conduction-band bottom. It takes more than one electron at once (negative U), and there the charge −3 lies 0.38 eV higher. No positive state was found to be stable in the gap.", "Counting from the valence-band top, the study from r²SCAN's energies, in HSE06's gap of 2.39 eV on r²SCAN's structure, has (0/−1) at 1.64 eV; (−1/−2) at 1.75 eV.", "At a charge of 0, its nearest Si (at first 2.08 Å away) moves about 0.35 Å inwards, and its 3 nearest Cu (at first 2.28 to 2.32 Å away) move by up to 0.5 Å outwards and 0.7 Å inwards. At a charge of −2, one Cu atom nearby moves 1.2 Å, and then has 2 S at 2.28 to 2.57 Å, 1 Si at 2.32 Å and 1 Cu at 2.56 Å, while one other Cu atom moves 0.9 Å towards the site. At a charge of −4, one Cu atom nearby moves 1.4 Å, and then has 2 S at 2.27 to 2.66 Å, 1 Si at 2.30 Å and 2 Cu at 2.59 to 2.76 Å.", "The defect's own relaxation in HSE06 gained 0.07 eV at 0, 0.04 eV at −1, 0.06 eV at −2, 0.07 eV at −3 and 0.10 eV at −4.", "The following capture's numbers are only for information, and aren't settled, since one of its two states isn't counted as stable. At a charge of −2 the defect can capture a hole from the valence-band top, which frees 1.75 eV. The atoms then move, by 8.6 amu^½ Å in mass-weighted distance, and give 0.37 eV to phonons, so the emission peaks at 1.38 eV. Of that relaxation, 0.05 eV is the correction for the cell's size, mostly for the ions' polarisation beyond it. The motion and its forces are only those within the cell. By the forces that set off that motion, the phonons' mean energy is 27 meV, and so the Huang–Rhys factor is 14. That makes the band 0.23 eV wide at half its height in the cold, and 0.34 eV at 300 K. The two states' parabolas cross 1.3 eV up, which is the classical barrier to capture without light. Any error in HSE06's gap passes into these energies. This capture is at the level (−1/−2), 1.75 eV above the valence-band top and 0.71 eV below the conduction-band bottom. That isn't among the levels above, since the state at a charge of −1 misses being stable by 0.02 eV where it comes nearest. In that state, with one unpaired electron and 52% of the atoms' spin on one Si and one Cu, its nearest Si (at first 2.08 Å away) moves about 0.75 Å inwards, and its 3 nearest Cu (at first 2.28 to 2.32 Å away) move about 0.65 Å inwards.", "That near the conduction-band bottom, and at so high a charge, (−2/−4) may not lie in the gap at all, given the error of the correction for the cell's size. At a charge of −4 the defect has more electrons than its kind usually holds. The extra electrons may be trapped on the host's atoms beside it, and no run shows whether they would be lower if trapped far away.", "The levels on the other site are only for information, and are from r²SCAN's energies in the first supercell, counted from HSE06's valence-band top. On S1 it costs 0.61 eV more in mid-gap, and has (0/−2) at 1.23 eV. Another site is within 0.1 eV of the cheapest somewhere in the gap, and its acceptor and deepest levels may differ from the reported site's by over 0.25 eV, so the real crystal may have both sites' levels.", "The study in r²SCAN has these doubts, which the hybrid hasn't tested. With the Fermi level at the conduction-band bottom, Si on S's site and a distant vacancy of Si together cost 0.9 eV less, so there this vacancy may turn into such a pair. A separate search, for the crystal's doping limits, found this defect lower in the first supercell, with a formation energy at the valence-band top of 3.05 eV at a charge of −1 and 4.83 eV at −2, though perhaps on another site. So a stable charge or a level may be missing or wrong here.", "HSE06 often makes so wide a gap too narrow, by a few tenths of an eV or, in the widest, by over 2 eV, so levels may lie further from one edge or both than is given, and one just inside the true gap may be missed.", "Another form of this crystal is 2 meV per atom lower, so this one may be unstable to a distortion that this supercell can't hold."]}, "run_times": {"this_property": ["Our DFT code, r²SCAN single point (12 atoms, 48 k-points): 7 s on 4 vCPUs (AMD EPYC).", "Our DFT code, HSE06 single point with band energies (12 atoms, 60 k-points, bands at 7 k-points): 1.8 min on 16 vCPUs (AMD EPYC).", "Our DFT code, r²SCAN single point with band energies (12 atoms, 90 k-points, bands at 4 k-points): 15 s on 4 vCPUs (AMD EPYC).", "Our DFT code, r²SCAN DFPT Γ-point phonons, permittivity and Born charges with their ground state (12 atoms, 72 k-points, further k-points of its own for the field's response): 42 s on 16 vCPUs (AMD EPYC).", "pydefect, finite-size charge corrections, 42 runs: 2 to 4 s each on 4 vCPUs, summing to 96 s.", "Its runs, timed or not, include those on the perfect crystal, and the semilocal search for the defect's structures."]}}